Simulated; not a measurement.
{"material": "amorphous Fe₅₇B₂₅Hf₁₈", "nominal_atomic_percent": {"B": 25.0, "Fe": 57.0, "Hf": 18.0}, "how_its_cells_were_made": "The learned potential PET-OMat-S 1.0 cooled 4 melts of about 100 atoms (starting temperature 3700 to 4300 K) at 100 to 120 K/ps, with its pressure corrected to DFT's, to 45% of their starting temperature, and then to 300 K in a few ps. VASP, in r²SCAN at one k-point, with collinear spin from a ferromagnetic start, then relaxed each glass's atoms and volume at 0 K. So fast a quench leaves more disorder than a real glass has, and the composition may really crystallise or unmix.", "cell": "Number 2 of 4. One cell's values scatter about the glass's.", "atoms_in_the_cell": {"B": 26, "Fe": 58, "Hf": 18}, "structure": {"method": "A learned potential's quench, relaxed in r²SCAN by VASP.", "cubic_cell_side_angstrom": 10.611, "positions_angstrom": {"B": [[4.24, 8.26, 0.02], [7.65, 1.93, 10.6], [4.79, 2.38, 1.34], [9.78, 7.23, 8.99], [9.97, 0.03, 9.47], [10.11, 7.31, 5.48], [0.91, 8.09, 6.36], [5.89, 6.88, 5.97], [7.25, 0.58, 1.1], [2.91, 2.09, 3.58], [2.34, 10.1, 8.7], [5.25, 6.54, 7.53], [2.88, 3.22, 8.06], [6.34, 3.62, 7.74], [9.89, 9.18, 2.07], [1.44, 1.94, 0.92], [3.34, 9.07, 4.8], [5.14, 4.02, 4.57], [6.03, 0.33, 8.59], [10.5, 3.96, 5.27], [2.56, 7.69, 5.75], [4.18, 10.07, 0.43], [7.65, 7.06, 3.3], [3.54, 3.82, 3.88], [7.32, 5.96, 0.06], [8.68, 3.58, 2.2]], "Fe": [[10.04, 0.03, 3.66], [4.34, 9.83, 9.03], [7.93, 7.0, 5.46], [9.04, 10.55, 7.68], [7.94, 10.57, 9.77], [6.86, 2.56, 1.78], [7.21, 3.73, 3.96], [0.62, 6.49, 7.58], [6.91, 0.55, 6.68], [1.07, 10.12, 1.87], [3.87, 7.08, 4.02], [2.01, 0.09, 4.21], [9.22, 8.38, 3.84], [1.2, 6.08, 5.27], [10.59, 9.96, 5.89], [2.22, 5.66, 3.01], [5.72, 1.16, 10.44], [4.93, 2.13, 7.99], [9.38, 6.06, 0.0], [5.55, 6.91, 9.62], [1.02, 1.83, 2.84], [9.46, 5.36, 6.33], [9.23, 8.06, 7.22], [0.52, 1.77, 5.28], [7.78, 9.44, 2.01], [1.26, 2.99, 9.76], [1.16, 8.3, 4.19], [4.41, 8.18, 6.33], [0.77, 7.41, 1.8], [2.24, 4.97, 8.93], [4.64, 10.55, 6.76], [2.96, 3.33, 1.8], [1.24, 3.92, 6.8], [9.48, 2.04, 9.36], [8.4, 3.85, 0.13], [6.02, 2.51, 5.83], [0.53, 9.06, 8.38], [7.51, 5.21, 1.98], [8.27, 9.68, 5.5], [1.52, 3.75, 4.13], [6.12, 9.36, 0.01], [7.98, 8.0, 9.92], [2.31, 9.75, 6.54], [8.79, 7.39, 1.65], [4.37, 0.28, 4.3], [1.09, 0.39, 10.22], [0.94, 6.87, 10.03], [4.99, 2.32, 3.39], [7.25, 2.11, 8.6], [6.28, 4.84, 6.14], [9.66, 2.77, 3.68], [4.58, 4.66, 8.21], [2.24, 9.02, 10.52], [5.49, 0.06, 2.1], [6.12, 5.95, 4.06], [3.19, 0.85, 1.87], [4.99, 4.56, 2.43], [10.12, 8.92, 0.02]], "Hf": [[6.58, 8.66, 7.67], [10.17, 4.48, 8.78], [3.07, 7.59, 8.36], [3.35, 8.83, 2.35], [0.38, 4.25, 1.26], [8.7, 2.74, 6.43], [6.06, 8.77, 4.36], [7.45, 1.0, 3.85], [9.55, 1.18, 1.26], [3.65, 5.42, 5.93], [7.54, 5.77, 8.23], [3.34, 1.69, 9.95], [5.87, 7.18, 1.61], [9.7, 5.63, 3.64], [3.32, 2.26, 5.9], [0.94, 1.29, 7.79], [5.77, 4.03, 10.38], [3.22, 6.05, 0.56]]}}, "density": {"method": "The volume that VASP's r²SCAN gave after the learned potential's quench.", "known_error": "Against 31 measured amorphous metals it was 3% high on average, and its root-mean-square error in a change was 9%.", "g_per_cm3": 9.36}}